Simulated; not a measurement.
{"material": "amorphous Al₃₉Si₃₁Hf₂₁Zr₉ oxynitride with 44% N", "nominal_atomic_percent": {"Al": 15.73, "Hf": 8.47, "N": 26.25, "O": 33.41, "Si": 12.5, "Zr": 3.63}, "how_its_cells_were_made": "The learned potential PET-MAD-S 1.6 cooled 6 melts of about 99 atoms (starting temperature 3900 to 4400 K) at 85 to 97 K/ps, with its pressure corrected to DFT's, to 45% of their starting temperature, and then to 300 K in a few ps. VASP, in r²SCAN+rVV10 without spin, then relaxed each glass's atoms and volume at 0 K. Springs kept the hot anions from pairing. So fast a quench leaves more disorder than a real glass has, and the composition may really crystallise or unmix.", "cell": "Number 2 of 6. One cell's values scatter about the glass's.", "atoms_in_the_cell": {"Al": 15, "Hf": 9, "N": 27, "O": 34, "Si": 13, "Zr": 4}, "structure": {"method": "A learned potential's quench, last relaxed in r²SCAN+rVV10 by our DFT code.", "cubic_cell_side_angstrom": 10.593, "positions_angstrom": {"Al": [[6.02, 6.55, 2.77], [9.5, 0.32, 9.53], [10.55, 4.16, 7.09], [8.87, 8.58, 8.37], [7.06, 6.54, 10.12], [10.05, 6.2, 4.71], [9.82, 8.8, 5.96], [9.7, 1.56, 5.42], [6.29, 9.99, 9.18], [6.71, 7.49, 5.81], [2.45, 5.55, 4.39], [6.41, 4.56, 4.35], [10.24, 6.56, 9.99], [5.82, 1.32, 1.5], [2.79, 6.64, 9.84]], "Hf": [[5.14, 3.85, 9.42], [0.9, 1.77, 1.67], [3.89, 0.13, 6.54], [7.17, 10.51, 6.57], [0.42, 9.2, 1.13], [0.17, 5.14, 2.13], [1.62, 1.9, 7.97], [3.41, 0.88, 10.31], [8.79, 3.58, 0.05]], "N": [[6.09, 8.15, 9.51], [4.64, 2.75, 0.45], [9.18, 9.05, 2.58], [8.38, 1.58, 6.62], [8.1, 8.61, 6.4], [2.82, 5.64, 2.57], [2.22, 2.35, 3.55], [9.75, 3.29, 1.96], [6.48, 2.85, 8.19], [0.42, 2.76, 5.96], [1.71, 2.22, 10.07], [8.68, 6.76, 8.97], [9.16, 6.14, 3.15], [2.88, 7.13, 5.08], [0.8, 10.47, 2.83], [8.94, 4.1, 8.05], [10.57, 4.81, 10.49], [3.36, 7.47, 8.33], [2.98, 0.39, 8.37], [9.03, 1.26, 3.69], [5.91, 10.25, 2.45], [7.14, 7.26, 1.4], [2.48, 9.17, 6.48], [4.69, 7.93, 2.86], [7.99, 10.21, 8.61], [3.64, 10.32, 4.19], [5.38, 0.13, 10.56]], "O": [[2.67, 1.67, 6.09], [2.93, 0.87, 1.7], [10.5, 8.51, 7.52], [2.9, 4.89, 10.01], [6.61, 6.4, 4.4], [1.2, 7.32, 9.77], [5.46, 4.85, 2.79], [1.73, 3.71, 1.36], [7.22, 6.05, 6.81], [7.75, 3.57, 3.9], [10.0, 9.14, 9.86], [10.27, 10.32, 5.16], [1.2, 3.97, 8.32], [1.92, 8.16, 2.41], [5.58, 4.0, 5.73], [4.07, 3.14, 7.84], [2.78, 4.2, 5.42], [7.22, 4.75, 10.5], [0.12, 7.83, 4.83], [5.49, 10.04, 7.63], [3.74, 7.36, 0.59], [10.01, 7.15, 1.06], [0.28, 0.48, 8.29], [2.05, 9.8, 10.53], [5.96, 9.17, 5.06], [5.11, 7.46, 6.76], [0.72, 5.13, 4.15], [7.43, 2.22, 1.53], [5.48, 1.41, 6.07], [8.8, 2.01, 9.39], [5.46, 5.85, 9.1], [9.87, 5.75, 6.46], [10.21, 0.61, 0.6], [4.78, 2.04, 3.0]], "Si": [[5.4, 2.87, 6.83], [1.5, 3.94, 10.11], [3.41, 1.14, 3.26], [8.41, 2.58, 2.83], [3.24, 7.21, 2.19], [3.34, 7.68, 6.58], [8.12, 2.6, 7.93], [5.11, 9.47, 3.69], [8.53, 5.69, 7.59], [5.07, 7.32, 8.44], [9.79, 10.37, 3.41], [8.74, 7.47, 2.19], [1.97, 2.84, 5.16]], "Zr": [[1.52, 9.29, 8.57], [1.82, 9.01, 4.41], [3.75, 3.72, 2.1], [5.52, 8.81, 1.0]]}}, "density": {"method": "The volume that VASP's r²SCAN+rVV10 gave after the learned potential's quench.", "known_error": "It was 4% from the measured density (root mean square) in 45 oxide glasses and dense films.", "g_per_cm3": 5.12}, "thermal_conductivity": {"method": "Calculated by the harmonic theory of Allen and Feldman, in r²SCAN+rVV10 without spin, by our plane-wave PAW DFT code. That relaxed the cell's atoms again at its volume, to 0.003 eV/Å, and found its force constants by perturbation theory, at 500 eV and Γ. They were interpolated to 4×4×4 wavevectors, with the long-ranged forces of the Born charges. A mode's diffusivity sums its couplings to the others by the heat flux, and we gave that sum's delta function a Gaussian's standard deviation of 1.5 meV, which is four spacings of the lower half of the modes. The modes have Bose–Einstein statistics, and the structure is frozen at every temperature. Anharmonicity, the long free paths of sound waves, any electrons' heat and a film's interfaces are left out.", "known_error": "It usually reads low, and it failed its check on films. For about 55 bulk oxide glasses at room temperature, it gave a median 0.8 of the measured value, and 0.65 to 1.1 for eight in ten. About a quarter of those were measured as diffusivities, which we multiplied by our own heat capacities. For 19 oxide and nitride films the median was 0.8 too, but that range was 0.5 to 1.6, and it predicted the changes between one laboratory's films no better than assuming none. In–Zn and In–Ga–Zn oxides read 0.45 to 0.75, and no oxide of Hf or Zr could be checked. Other temperatures are nearly unchecked, and the cold values can be much lower still, as Si₃N₄'s was at 100 K.", "at_300_k_w_per_m_k": 0.917, "along_x_y_and_z_at_300_k_w_per_m_k": [0.829, 0.946, 0.976], "by_temperature_w_per_m_k": {"100 K": 0.361, "150 K": 0.558, "200 K": 0.713, "250 K": 0.83, "300 K": 0.917, "400 K": 1.03, "500 K": 1.1, "600 K": 1.14}}, "dielectric_response": {"method": "Perturbation theory in r²SCAN+rVV10 by our DFT code, on a shifted 2×2×2 mesh, with the ions' part from the harmonic modes at Γ. One soft mode can dominate that part in a cell.", "known_error": "These weren't themselves checked against measurements. In 356 oxide cells both constants were a median 2% above those of a method in VASP, whose static constant erred by about 25% against measured oxides. That one was 1.6 to 1.8 times too high for five of nine films with much La or Zr, and only 0.4 to 0.6 of the four highest measured constants, those of Nb₂O₅, SrTa₂O₆, LaLuO₃ and a bismuth borate.", "electronic_dielectric_constant": 4.17, "static_dielectric_constant": 11.9, "mean_born_charges_e": {"Al": 2.86, "Hf": 4.46, "N": -2.56, "O": -2.17, "Si": 3.24, "Zr": 4.47}}, "run_times": ["r²SCAN+rVV10 relaxation, perturbation theory with a field and Allen–Feldman sums in our DFT code (102 atoms): 478 s on 16 vCPUs (AMD EPYC)."]}